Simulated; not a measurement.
{"formula": "Zr4CoAg", "space_group": "P4/mmm", "property": "magnetic moments under pressure", "method": {"name": "r²SCAN, from cells of slightly less and more volume with the shape and atoms relaxed, at 0 K", "program": "dft", "known_error": "In our tests of r²SCAN on three strongly magnetic metals, the net moment's fall with pressure was within 12% of the measured one in two of them, but three times too small in YFe₂, and in 29 crystals whose d ln m/d ln V was 1 or more, another meta-GGA found no magnetic order in half, and typically differed by a factor of two in the rest."}, "notes": ["The remaining notes are on the crystal's structure and ground state.", "r²SCAN puts the magnetic metals Cr, Fe and Co too low in energy beside many of their compounds, so one that has been made can seem unstable, most of all where that element is among its competing phases.", "r²SCAN can give a metal moments that are too large, or that the real one lacks, and can choose the wrong order."], "caution": "The crystal's structure or ground state is in some doubt; see the notes after the results.", "structure": {"cell": {"a": 3.226, "c": 11.518}, "sites": [["Zr", "2g", 0, 0, 0.3267], ["Zr", "2h", 0.5, 0.5, 0.1408], ["Co", "1a", 0, 0, 0], ["Ag", "1d", 0.5, 0.5, 0.5]], "relaxed_in": "r²SCAN", "starting_structure": "a calculated one, made by putting other elements into a structure from the Materials Project or the Crystallography Open Database and relaxing it with the learned potential PET-OMat"}, "values": {"log_moment_slope_with_log_volume": 1.21, "hydrostatic_bulk_modulus_GPa": 111}, "ground_state": {"method": "r²SCAN", "program": "dft", "energy_above_hull_meV_per_atom": 4, "magnetic_order": "antiferromagnetic", "kind_of_order_is_decided_in_this_method": false}, "notes_on_the_results": {"notes": ["With 2% less and more volume (steps of 0.02 in ln V), and the shape and atoms relaxed, in the same magnetic order, the pressure changes by +2.31 and −2.13 GPa, which is a bulk modulus of 111 GPa. Each 1% of volume changes a by 0.32% and c by 0.37%.", "The integral of the spin density's size, which is 0.36 μB per atom, changes by −2.45% when squeezed and by +2.38% when stretched, so d ln m/d ln V is 1.21.", "The remaining notes are on the crystal's structure and ground state.", "The magnetic order is undecided, since the lowest states are too close to rank with confidence."]}, "run_times": {"this_property": ["r²SCAN relaxation in a fixed cell, 5 runs (12 atoms, 484 k-points, spin-polarised): from 26 s (1 step) to 54 s (3 steps) on 16 vCPUs, summing to 3.3 min."]}}